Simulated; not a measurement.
{"formula": "Cd(SH)I", "space_group": "Pmn2_1", "property": "band gap", "method": {"name": "HSE06, without phonons or spin–orbit coupling, but for the values that name the coupling", "program": "dft", "known_error": "In our tests on 150 semiconductors to which it gave 1 to 4 eV, HSE06 missed the measured gap by 0.3 eV on average, and was up to about 1 eV too narrow in ionic ones."}, "notes": ["The change that spin–orbit coupling makes to the gap is from HSE06 made self-consistent with it.", "In our tests on 16 gaps under 4 eV, HSE06 with the coupling was 0.2 eV narrower than measured on average, and it can be 1 eV narrower in an ionic crystal.", "Coordinates of k are in the reciprocal axes of the conventional cell."], "caution": "The crystal's structure or ground state is in some doubt; see the notes after the results.", "values": {"band_gap_eV": 2.32, "gap_type": "indirect", "valence_top_at": "zone-boundary point k = (0, 0.5, 0)", "conduction_bottom_at": "Γ", "least_direct_gap_eV": 2.48, "least_direct_gap_at": "Γ", "band_gap_with_spin_orbit_eV": 2.1, "least_direct_gap_with_spin_orbit_eV": 2.24}, "structure": {"cell": {"a": 4.131, "b": 6.984, "c": 6.511}, "sites": [["Cd", "2a", 0, 0.2041, 0], ["H", "2a", 0, 0.7701, 0.1425], ["S", "2a", 0, 0.918, 0.277], ["I", "2a", 0, 0.5975, 0.7585]], "relaxed_in": "r²SCAN+rVV10", "starting_structure": "a calculated one, made by putting other elements into a structure from the Materials Project or the Crystallography Open Database and relaxing it with the learned potential PET-OMat"}, "ground_state": {"method": "r²SCAN+rVV10", "program": "dft", "energy_above_hull_meV_per_atom": 6, "band_gap_eV": 1.89, "band_gap_with_spin_orbit_eV": 1.7, "magnetic_order": "none"}, "notes_on_the_results": {"notes": ["The remaining notes are on the crystal's structure and ground state.", "The crystal's strongest bonds, judged by their lengths, formed layers before its relaxation, and now form a three-dimensional network."]}, "run_times": {"this_property": ["HSE06 single point with band energies, 2 runs (8 atoms): 9 s (54 k-points, bands at 6 k-points) and 9 s (24 k-points, bands at 2 k-points) on 16 vCPUs (AMD EPYC).", "HSE06+SOC single point with band energies (8 atoms, 24 k-points, bands at 2 k-points): 40 s on 16 vCPUs (AMD EPYC).", "Together these used 15 vCPU-minutes."]}}